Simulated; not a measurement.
{"material": "amorphous Al₅₉Na₃₀Ti₁₁ oxide", "family": "silicate glasses and oxynitrides", "design": {"base": "Al", "second": "Ti", "second_percent": 11, "third": "Na", "third_percent": 30, "fourth": null, "fourth_percent": 0, "nitrogen": 0}, "nominal_atomic_percent": {"Al": 26.16, "Na": 13.3, "O": 55.65, "Ti": 4.88}, "method": "One cell of this glass, which learned potentials quenched from the melt and DFT then relaxed. One cell's values scatter about the glass's. Springs kept the hot anions from pairing. So fast a quench leaves more disorder than a real glass has, and the composition may really crystallise or unmix. VASP then calculated the cells in r²SCAN+rVV10 at one k-point, without spin. A cell counts as relaxed if no force is over 0.15 eV/Å. A learned potential proposes how the ions follow a strain or a field, and directions in which it slides are pinned. That can leave one cell's modulus a fifth too high. The moduli are Voigt's averages, an upper bound. Neighbours are counted within 1.32 times the cation's usual distance to its three nearest anions, and their means are over the cations. The mean bond length averages each kind of bond's median. The formation energy is from the elements' crystals and molecules, whose runs had their own cutoff and k-meshes, with no correction. The electrons' responses are plain r²SCAN's. The spectrum is of independent electrons on a finer mesh, with the empty bands raised by HSE06's shift. Tauc's line is fitted where α is 30,000 to 200,000 per cm, and no gap is given where it ends well below the cells' lowest transitions. The index is at 633 nm, from ε∞ in a finite field, with that spectrum's dispersion.", "check_against_measurements": {"summary": "Against measurements on dense films and bulk glasses of oxides and oxynitrides, this method's mean error, and its root-mean-square error in a change, were: density 1% low and 5% (45 cases); Young's modulus 18% low and 21% (29 cases); index 1% high and 3% (34 cases); dielectric constant κ 3% low and 37% (76 cases); Tauc gap 13% low and 23% (31 cases, and 1 with no value). Over amorphous materials of all sorts, they were 1% high and 2% for 50 bond lengths, and 1% high and 13% for 53 coordination numbers. No formation energy or thermal conductivity was compared.", "properties": {"density": {"bar": "met", "least_change_taken_as_resolved": "12%"}, "Young's modulus": {"bar": "missed, with an error in a change of 21% (23% among films), against a bar of 11% and 64% for predicting no change", "least_change_taken_as_resolved": "26%"}, "refractive index": {"bar": "missed, with an error in a change of 4.1% among films, against a bar of 3.5% and 19% for predicting no change", "least_change_taken_as_resolved": "7%"}, "dielectric constant κ": {"bar": "missed, with an error in a change of 37% (45% among films), against a bar of 15% and 90% for predicting no change", "least_change_taken_as_resolved": "57%"}, "Tauc gap": {"bar": "missed, with an error in a change of 23%, against a bar of 9% and 39% for predicting no change", "least_change_taken_as_resolved": "26%"}, "mean bond length": {"bar": "missed, with an error in a change of 2.7% among films, against a bar of 2% and 22% for predicting no change", "least_change_taken_as_resolved": "4%"}, "mean coordination number": {"bar": "missed, with an error in a change of 13% (15% among films), against a bar of 10% and 69% for predicting no change", "least_change_taken_as_resolved": "17%"}}}, "atoms_in_the_cell": {"Al": 26, "Na": 14, "O": 56, "Ti": 5}, "density_g_per_cm3": 2.669, "youngs_modulus_gpa": 87.736, "mean_coordination": 4.467, "mean_bond_length_angstrom": 1.996, "formation_energy_ev_per_atom": -2.974, "static_dielectric_constant": 7.378, "refractive_index": 1.624, "tauc_gap_ev": 5.006, "bulk_modulus_gpa": 71.634, "shear_modulus_gpa": 33.852, "electronic_dielectric_constant": 2.58, "hse06_gap_between_levels_at_gamma_ev": 4.122, "failures": [], "structure_from_the_learned_potential": {"cubic_cell_side_angstrom": 11.026, "positions_angstrom": {"Al": [[1.807, 4.801, 10.791], [8.698, 6.276, 2.243], [6.016, 3.122, 8.275], [0.769, 5.181, 2.762], [10.643, 0.013, 4.964], [1.09, 3.543, 8.065], [10.38, 6.113, 7.253], [7.812, 3.756, 0.429], [7.162, 6.768, 10.867], [6.85, 8.754, 6.244], [5.828, 2.045, 0.042], [4.836, 5.034, 0.967], [4.738, 7.051, 6.014], [0.026, 2.125, 10.664], [4.841, 2.124, 5.229], [0.092, 2.111, 2.69], [7.986, 6.133, 5.022], [8.608, 8.202, 8.813], [1.087, 0.437, 7.805], [3.419, 8.781, 3.718], [3.793, 4.913, 4.027], [2.219, 6.341, 8.047], [4.167, 4.516, 7.189], [9.388, 4.048, 3.317], [8.646, 1.12, 1.51], [10.61, 10.37, 10.58]], "Na": [[10.668, 7.202, 10.867], [6.781, 6.041, 8.057], [6.448, 3.687, 3.234], [8.623, 8.944, 2.897], [8.893, 2.929, 6.133], [4.045, 0.284, 9.467], [4.706, 7.851, 9.536], [5.684, 7.362, 2.714], [3.082, 2.446, 1.816], [1.788, 2.53, 5.066], [1.575, 7.208, 4.957], [2.452, 7.583, 0.648], [10.288, 8.607, 6.101], [9.079, 10.967, 7.745]], "O": [[6.62, 6.959, 5.994], [9.732, 9.289, 9.568], [4.63, 9.462, 2.664], [5.222, 4.646, 8.573], [6.407, 1.766, 4.497], [10.527, 4.379, 7.73], [7.126, 9.765, 4.863], [2.309, 10.943, 2.022], [4.507, 5.262, 5.646], [1.957, 8.373, 2.779], [4.121, 7.399, 4.434], [0.828, 5.467, 1.052], [7.527, 1.966, 0.534], [3.819, 3.095, 4.192], [4.665, 1.035, 0.795], [1.16, 2.075, 7.212], [5.79, 1.811, 9.359], [5.118, 8.948, 6.639], [8.496, 7.278, 0.868], [0.847, 2.327, 1.171], [3.79, 6.866, 7.528], [4.159, 0.586, 5.629], [10.612, 9.569, 3.941], [5.553, 6.552, 0.438], [3.728, 9.452, 10.893], [7.918, 10.981, 2.537], [5.972, 3.73, 0.585], [7.058, 7.789, 9.481], [2.646, 10.636, 7.858], [2.413, 4.573, 7.54], [0.598, 0.878, 3.792], [2.144, 5.412, 3.761], [9.33, 2.287, 2.649], [1.091, 3.408, 9.816], [0.863, 6.927, 7.111], [7.741, 6.958, 3.506], [3.334, 4.393, 0.431], [9.908, 0.727, 0.393], [8.215, 8.964, 7.29], [0.038, 10.687, 6.632], [9.058, 0.791, 5.246], [9.521, 3.274, 10.377], [7.783, 5.142, 10.28], [7.782, 3.571, 8.047], [0.408, 0.602, 9.505], [2.58, 9.468, 5.118], [5.006, 2.898, 6.812], [9.382, 6.497, 8.692], [8.306, 4.56, 1.902], [8.242, 4.4, 4.62], [9.397, 6.534, 5.933], [4.883, 5.187, 2.705], [0.145, 3.644, 3.557], [0.216, 9.417, 0.907], [10.16, 5.822, 3.082], [1.872, 6.255, 9.743]], "Ti": [[0.912, 9.833, 2.554], [9.027, 4.427, 9.053], [7.543, 0.368, 4.28], [3.919, 10.44, 1.297], [3.631, 10.142, 6.392]]}}, "structure_relaxed_by_dft": {"cubic_cell_side_angstrom": 11.033, "positions_angstrom": {"Al": [[1.829, 4.8, 10.801], [8.732, 6.281, 2.225], [5.991, 3.181, 8.326], [0.784, 5.194, 2.769], [10.645, 0.025, 4.968], [1.1, 3.532, 8.08], [10.389, 6.109, 7.239], [7.855, 3.742, 0.414], [7.184, 6.756, 10.862], [6.848, 8.741, 6.266], [5.84, 2.057, 0.065], [4.852, 5.026, 0.961], [4.757, 7.045, 5.991], [0.045, 2.117, 10.676], [4.863, 2.134, 5.297], [0.094, 2.11, 2.69], [7.999, 6.155, 4.996], [8.621, 8.206, 8.813], [1.08, 0.427, 7.803], [3.429, 8.838, 3.721], [3.803, 4.847, 4.031], [2.203, 6.333, 8.046], [4.177, 4.632, 7.218], [9.411, 4.057, 3.318], [8.655, 1.111, 1.525], [10.629, 10.365, 10.593]], "Na": [[10.676, 7.172, 10.836], [6.869, 6.033, 8.03], [6.477, 3.67, 3.196], [8.643, 8.948, 2.85], [8.272, 2.777, 5.991], [3.971, 0.386, 9.485], [4.726, 7.848, 9.538], [5.669, 7.349, 2.724], [3.077, 2.456, 1.834], [1.716, 2.672, 5.086], [1.636, 7.205, 4.953], [2.346, 7.671, 0.611], [10.308, 8.605, 6.085], [9.091, 10.971, 7.76]], "O": [[6.633, 6.955, 5.975], [9.742, 9.292, 9.574], [4.631, 9.48, 2.636], [5.237, 4.721, 8.61], [6.466, 1.811, 4.59], [10.565, 4.397, 7.77], [7.072, 9.747, 4.87], [2.3, 10.943, 2.038], [4.53, 5.261, 5.613], [1.957, 8.379, 2.811], [4.121, 7.459, 4.443], [0.872, 5.487, 1.06], [7.548, 1.951, 0.525], [3.82, 3.038, 4.222], [4.663, 1.065, 0.826], [1.191, 2.064, 7.228], [5.756, 1.852, 9.387], [5.117, 8.898, 6.698], [8.535, 7.267, 0.835], [0.861, 2.325, 1.176], [3.8, 6.769, 7.498], [4.324, 0.557, 5.771], [10.61, 9.594, 3.93], [5.584, 6.544, 0.453], [3.696, 9.494, 10.882], [7.896, 10.986, 2.541], [6.018, 3.74, 0.6], [7.073, 7.773, 9.47], [2.63, 10.616, 7.876], [2.409, 4.57, 7.541], [0.598, 0.906, 3.822], [2.157, 5.369, 3.791], [9.335, 2.286, 2.657], [1.104, 3.409, 9.834], [0.863, 6.944, 7.102], [7.756, 6.971, 3.475], [3.362, 4.362, 0.405], [9.944, 0.7, 0.44], [8.228, 8.97, 7.287], [0.023, 10.688, 6.636], [9.024, 0.735, 5.232], [9.538, 3.249, 10.377], [7.826, 5.133, 10.274], [7.769, 3.584, 8.055], [0.397, 0.604, 9.512], [2.606, 9.569, 5.111], [5.025, 2.977, 6.841], [9.385, 6.497, 8.677], [8.368, 4.56, 1.875], [8.229, 4.428, 4.583], [9.401, 6.539, 5.928], [4.875, 5.147, 2.704], [0.151, 3.654, 3.533], [0.26, 9.383, 0.884], [10.191, 5.848, 3.082], [1.864, 6.251, 9.744]], "Ti": [[0.908, 9.828, 2.553], [9.057, 4.41, 9.046], [7.51, 0.33, 4.284], [3.907, 10.464, 1.287], [3.657, 10.131, 6.442]]}}, "run_times": ["melt and quench on the learned potential PET-MAD-S 1.6 (with VASP's single points, to correct its pressure), 6 runs (97 to 102 atoms): 6,269 to 6,856 s each on 4 vCPUs (AMD EPYC).", "r²SCAN+rVV10 relaxation in VASP, 6 runs (97 to 102 atoms): 570 to 1,937 s each on 16 vCPUs (AMD EPYC, Intel Xeon).", "r²SCAN response to a field in VASP, 4 runs (97 to 102 atoms): 1,201 to 2,758 s each on 16 vCPUs (AMD EPYC).", "r²SCAN+rVV10 force constants in VASP, 4 runs (97 to 102 atoms): 1,232 to 1,383 s each on 16 vCPUs (AMD EPYC).", "r²SCAN+rVV10 elastic constants in VASP, 6 runs (97 to 102 atoms): 1,470 to 2,737 s each on 16 vCPUs (AMD EPYC, Intel Xeon).", "HSE06 levels in VASP, 4 runs (97 to 102 atoms): 105 to 166 s each on 16 vCPUs (AMD EPYC, Intel Xeon).", "r²SCAN optical spectrum in VASP, 4 runs (97 to 102 atoms): 486 to 642 s each on 16 vCPUs (AMD EPYC, Intel Xeon)."]}